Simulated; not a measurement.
{"property": "migration barrier of a dopant or an impurity", "host": "InGaAs2", "host_structure": "ordered zinc-blende", "guest": "Sb", "defect": "interstitial Sb", "charge": 1, "unpaired_electrons": 0, "choice_of_charge": "A rough first look in r²SCAN tried the charges +3, +1, 0 and −1. This one was taken as the lowest of those over part of the gap. It needn't be the stable one at a given Fermi level.", "definition": "The highest point of the lowest path that was found on which the guest can travel without end in at least one direction, counted from the defect's lowest form (a form is a relaxed local minimum), at a fixed charge and spin. As for diffusion in equilibrium, the path needn't pass through that form, though a guest that starts there has to get out of it first. The guest may take a host atom's site while that atom stays beside it (within 3.3 Å for the lowest form, unless the path has a lower one, and about 4.7 Å on the way, or 0.3 Å more in the larger cell). It leaves out the energy to form the defect, and any trapping at others.", "method": "Plane-wave PAW DFT in our DFT code, on the host's r²SCAN lattice, with the supercell fixed and all atoms free. Forms were relaxed from many starts and joined by climbing-image elastic bands, in r²SCAN at 420 eV, in 64 sites with 2×2×2 k-points. The search then went on from its low forms and hops in 144 sites with one mean-value k-point. In all it took 219 relaxations and 136 bands in r²SCAN. r²SCAN's barrier is from single points on the deciding structures, at 520 eV with 2×2×2 k-points. HSE06's adds to each of those the change from r²SCAN to HSE06 in the 64-site cell, where both relaxed the forms and the bands. HSE06 had no search of its own. The barrier has no spin polarisation. Single points at 420 eV, with the searches' k-points, then tested the lowest form and the highest saddle against r²SCAN's triplet and, if that lay under 2.5 eV above, against a start with opposite spins. Warnings about magnetism can come from those. A charged cell has a uniform background, and no correction, which would nearly cancel in a barrier. There is no zero-point, thermal, spin–orbit or added dispersion term.", "known_errors": "Against measured barriers of interstitials, r²SCAN missed 13 in covalent semiconductors, mostly silicon, by 0.11 eV on average (at worst 0.75 too low); 5 of H, Li and He in TiO₂, SnO₂ and In₂O₃ by 0.42 eV on average (at worst 1.15 too low); and 10 loosely measured ones, most in nitrides, by 0.43 eV on average (at worst 1.15 too low). HSE06 did about as well. None was of a halogen or in HfO₂, ZrO₂ or Al₂O₃, and a measured barrier can include trapping or be along a harder direction. The search can miss a lower form or path. A second one, with other random starts and twice the effort, moved 3 of 97 barriers by over 0.1 eV. VASP, on the same structures, came within 0.02 eV of 18 r²SCAN barriers of closed-shell defects in hosts with a gap, on average, and 0.11 at worst.", "doubts": ["Some of these results are doubtful; see the notes after them."], "migration_barrier_eV": {"r2SCAN": 0.95, "HSE06": 1.0}, "r2SCAN_barrier_is_for_travel": "along [1 0 0]", "directions": {"about": "These are r²SCAN's as relaxed, and those by extent count from form A. Directions and planes are in the conventional cell, and stand for their equivalents, which together may span more dimensions than one path does. All but the lowest had a lighter search, and so are upper bounds.", "r2SCAN_barriers_by_extent_of_travel_eV": {"along [1 0 0]": 0.93, "within the (0 0 1) plane": 1.17, "in all three dimensions": 1.47}, "if_it_never_rests_on_a_host_site": {"r2SCAN_barrier_eV": 1.01, "from_a_form_whose_r2SCAN_energy_is_eV": 0.27, "which_is": "Sb between the sites. Nearest to the guest are 1 Ga at 2.50 Å and 2 As at 2.60 to 2.62 Å."}}, "path": {"about": "Structures and energies here are r²SCAN's as relaxed, before the final single points, and energies count from form A. A letter stands for all of a form's copies by symmetry, and a hop may be taken either way. Up to five of the lowest forms are listed, with those on the path. Other atoms than those named may lie well off their sites.", "forms": {"A": {"r2SCAN_energy_eV": 0.0, "is": "Sb on a site of As, with a displaced As atom 2.6 Å from it. Nearest to the guest are 1 Ga at 2.63 Å, 1 As at 2.63 Å and 2 In at 2.77 to 2.83 Å."}, "B": {"r2SCAN_energy_eV": 0.06, "is": "Sb on a site of As, with a displaced As atom 3.5 Å from it. Nearest to the guest are 2 Ga at 2.62 to 2.64 Å and 2 In at 2.75 to 2.77 Å."}, "C": {"r2SCAN_energy_eV": 0.08, "is": "Sb 0.3 Å from a site of As, with a displaced As atom 2.6 Å from it. Nearest to the guest are 1 Ga at 2.60 Å, 1 As at 2.62 Å and 2 In at 2.78 to 2.81 Å."}, "D": {"r2SCAN_energy_eV": 0.12, "is": "Sb on a site of As, with a displaced As atom 4.4 Å from it. Nearest to the guest are 2 Ga at 2.61 to 2.63 Å and 2 In at 2.74 to 2.75 Å."}, "E": {"r2SCAN_energy_eV": 0.27, "is": "Sb between the sites. Nearest to the guest are 1 Ga at 2.50 Å and 2 As at 2.60 to 2.62 Å."}, "F": {"r2SCAN_energy_eV": 0.29, "is": "Sb on a site of As, with a displaced As atom 2.6 Å from it. Nearest to the guest are 1 As at 2.60 Å, 2 Ga at 2.63 to 2.65 Å and 1 In at 2.83 Å."}, "G": {"r2SCAN_energy_eV": 0.34, "is": "Sb 0.6 Å from a site of As, with a displaced As atom 3.5 Å from it. Nearest to the guest are 2 Ga at 2.55 to 2.58 Å and 2 In at 2.75 to 2.79 Å."}, "H": {"r2SCAN_energy_eV": 0.57, "is": "Sb on a site of As, with a displaced As atom 4.0 Å from it. Nearest to the guest are 2 Ga at 2.62 to 2.63 Å and 2 In at 2.76 to 2.77 Å."}, "I": {"r2SCAN_energy_eV": 0.59, "is": "Sb on a site of As, with a displaced As atom 2.9 Å from it. Nearest to the guest are 2 Ga at 2.67 to 2.68 Å, 2 In at 2.86 to 2.89 Å and 1 As at 2.87 Å."}, "J": {"r2SCAN_energy_eV": 0.62, "is": "Sb on a site of As, with a displaced As atom 2.7 Å from it. Nearest to the guest are 1 Ga at 2.70 Å, 1 As at 2.71 Å, 2 In at 2.76 to 2.78 Å and 1 Ga at 3.13 Å."}, "K": {"r2SCAN_energy_eV": 0.75, "is": "Sb between the sites. Nearest to the guest are 1 As at 2.52 Å, 1 Ga at 2.57 Å and 2 In at 2.99 to 3.00 Å."}, "L": {"r2SCAN_energy_eV": 0.79, "is": "Sb on a site of As, with a displaced As atom 2.8 Å from it. Nearest to the guest are 2 Ga at 2.67 to 2.73 Å, 2 In at 2.83 to 2.87 Å and 1 As at 2.83 Å."}}, "hops": [{"hop": 1, "between": ["A", "A"], "largest_moves": "As by 2.1 Å", "r2SCAN_energies_along_it_eV": [0.0, 0.11, 0.54, 0.8, 0.8, 0.67, 0.01, 0.0]}, {"hop": 2, "between": ["H", "A"], "largest_moves": "As by 1.6 Å", "r2SCAN_energies_along_it_eV": [0.57, 0.68, 0.37, 0.08, 0.0]}, {"hop": 3, "between": ["D", "H"], "largest_moves": "As by 1.8 Å", "r2SCAN_energies_along_it_eV": [0.12, 0.22, 0.52, 0.8, 0.65, 0.57]}, {"hop": 4, "between": ["L", "D"], "largest_moves": "As by 1.5 Å", "r2SCAN_energies_along_it_eV": [0.79, 0.82, 0.74, 0.65, 0.31, 0.12]}, {"hop": 5, "between": ["B", "L"], "largest_moves": "As by 1.3 Å", "r2SCAN_energies_along_it_eV": [0.06, 0.21, 0.61, 0.85, 0.79]}, {"hop": 6, "between": ["B", "F"], "largest_moves": "As by 1.4 Å", "r2SCAN_energies_along_it_eV": [0.06, 0.39, 0.76, 0.71, 0.42, 0.29]}, {"hop": 7, "between": ["C", "F"], "largest_moves": "As by 1.8 Å", "r2SCAN_energies_along_it_eV": [0.08, 0.18, 0.59, 0.81, 0.76, 0.66, 0.37, 0.29]}, {"hop": 8, "between": ["G", "C"], "largest_moves": "Ga by 1.5 Å and Sb by 0.4 Å", "r2SCAN_energies_along_it_eV": [0.34, 0.46, 0.67, 0.42, 0.17, 0.08]}, {"hop": 9, "between": ["J", "G"], "largest_moves": "Ga by 1.3 Å and Sb by 0.5 Å", "r2SCAN_energies_along_it_eV": [0.62, 0.68, 0.77, 0.49, 0.34]}, {"hop": 10, "between": ["K", "J"], "largest_moves": "As by 1.8 Å and Sb by 1.4 Å", "r2SCAN_energies_along_it_eV": [0.75, 0.82, 0.89, 0.93, 0.83, 0.66, 0.62], "is_the_highest": true}, {"hop": 11, "between": ["K", "E"], "largest_moves": "Sb by 1.8 Å", "r2SCAN_energies_along_it_eV": [0.75, 0.83, 0.93, 0.88, 0.52, 0.34, 0.27]}, {"hop": 12, "between": ["E", "E"], "largest_moves": "Ga by 1.7 Å and Sb by 0.8 Å", "r2SCAN_energies_along_it_eV": [0.27, 0.38, 0.67, 0.82, 0.66, 0.35, 0.27]}], "a_sequence_of_hops_that_repeats": [1, 2, 3, 4, 5, 6, 7, 8, 9, 10, 11, 12, 11, 10, 9, 8, 7, 6, 5, 4, 3, 2], "at_the_highest_saddle": "Nearest to the guest are 1 As at 2.57 Å, 1 Ga at 2.62 Å and 2 In at 2.75 to 2.94 Å."}, "r2SCAN_as_relaxed_by_sites_in_the_supercell_eV": {"64": 0.83, "144": 0.94, "64, for the larger cell's form and saddle": 0.82}, "structures": {"about": "The cells are the host's r²SCAN ones. The atoms are those within 4.5 Å of the guest, in Å from it, as r²SCAN relaxed them. The saddle needn't lie beside the lowest form.", "space_group": "P-4m2 (115)", "conventional_cell_ang": [[4.153, 0.0, 0.0], [0.0, 4.153, 0.0], [0.0, 0.0, 5.924]], "supercell_ang": [[12.458, 0.0, 11.847], [0.0, 12.458, 11.847], [0.0, -12.458, 11.847]], "lowest_form": ["Sb 0.00 0.00 0.00", "Ga 2.18 -0.11 1.46", "As -1.19 0.38 2.31", "In -0.16 2.18 -1.69", "In -0.26 -2.35 -1.55", "Ga -2.93 -0.90 1.43", "As 1.99 1.99 2.81", "As 1.93 -2.20 2.77", "As -0.11 4.13 0.03", "As 4.15 -0.12 0.03", "As 1.88 -2.19 -3.09", "As 1.96 1.98 -3.18", "As -2.26 1.97 -3.19", "As -0.19 -4.38 0.08", "As -2.08 2.50 3.00"], "highest_saddle": ["Sb 0.00 0.00 0.00", "As 0.84 -2.41 0.29", "Ga 0.23 1.82 -1.87", "In -2.18 -0.42 1.61", "In 2.49 -0.44 1.50", "Ga 0.41 -2.84 -2.03", "As 0.21 3.73 -0.29", "As -1.91 1.62 -3.07", "As -1.94 1.70 3.06", "As -3.99 -0.49 -0.27", "As 2.31 1.66 3.00", "As 2.34 1.59 -3.08", "In -1.87 3.66 1.32", "As -1.87 -2.61 2.97", "As -1.82 -2.58 -3.03", "As 4.38 -0.49 -0.30"]}, "notes_on_the_results": {"doubts": ["The search reached its limit of time before it had tried every likely hop, so a lower path is likelier than usual."]}, "warnings_in_any_run_including_those_set_aside": {"cutoff_below_recommended": "The cutoff of 420 eV is below the recommended 500 eV.", "neb_end_point": "The last end point is at least 0.153 eV higher than another geometry on the same side of the energy maximum, so the barrier from this end point is underestimated.", "lost_moment": "An atom or the cell lost its initial magnetic moment."}, "run_times": ["a first look at one charge, with several r²SCAN relaxations side by side, in our DFT code (65 atoms): 1,140 s on 16 vCPUs (AMD EPYC).", "a stretch of the search, which is many r²SCAN relaxations and elastic bands, in our DFT code, 17 runs (65 to 145 atoms): 2,111 to 7,214 s each on 16 vCPUs (AMD EPYC).", "r²SCAN single point, in our DFT code, 2 runs (65 atoms): 68 to 69 s each on 16 vCPUs (AMD EPYC).", "r²SCAN single point, at the higher cutoff and on the finer mesh, in our DFT code, 6 runs (145 atoms): 242 to 268 s each on 16 vCPUs (AMD EPYC).", "relaxations in r²SCAN and then in HSE06, in our DFT code, 3 runs (65 atoms): 347 to 453 s each on 16 vCPUs (AMD EPYC).", "elastic bands in r²SCAN and then in HSE06, with their ends' relaxations, in our DFT code, 3 runs (65 atoms): 2,046 to 2,298 s each on 16 vCPUs (AMD EPYC).", "HSE06 single point, in our DFT code (65 atoms): 342 s on 16 vCPUs (AMD EPYC).", "r²SCAN single points that test a closed shell against spin-polarised states, in our DFT code (145 atoms): 609 s on 16 vCPUs (AMD EPYC).", "r²SCAN and HSE06 single points that test a closed shell against spin-polarised states, in our DFT code, 2 runs (65 atoms): 2,095 to 2,728 s each on 16 vCPUs (AMD EPYC)."]}